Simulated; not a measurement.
{"formula": "CeNiF6", "space_group": "Fm-3m", "property": "band gap", "method": {"name": "HSE06, without phonons or spin–orbit coupling", "program": "dft", "known_error": "In our tests on 44 magnetic insulators of 3d metals, HSE06 missed the measured gap, mostly an edge of absorption, by 0.7 eV on average, and was usually too wide."}, "notes": ["The least direct gap is taken within one spin.", "Excitations within a partly filled d shell can absorb light far below this gap.", "The remaining notes are on the crystal's structure and ground state.", "r²SCAN+U can choose the wrong magnetic order, or give one to a crystal that really has none."], "caution": "The crystal's structure or ground state is in some doubt; see the notes after the results.", "values": {"band_gap_eV": 3.2, "gap_type": "between opposite spins", "valence_top_at": "X", "conduction_bottom_at": "Γ", "least_direct_gap_eV": 3.25, "least_direct_gap_at": "X", "sizes_of_the_largest_moments_within_atomic_spheres_μB": {"Ni": 1.76}}, "structure": {"cell": {"a": 8.311}, "sites": [["Ce", "4a", 0, 0, 0], ["Ni", "4b", 0.5, 0.5, 0.5], ["F", "24e", 0.2606, 0, 0]], "relaxed_in": "r²SCAN+U (U = 1 eV on Ce and 2.4 eV on Ni)", "starting_structure": "a calculated one from the Alexandria database"}, "ground_state": {"method": "r²SCAN+U", "program": "dft", "energy_above_hull_meV_per_atom": 50, "band_gap_eV": 2.04, "magnetic_order": "ferromagnetic", "kind_of_order_is_decided_in_this_method": false}, "notes_on_the_results": {"notes": ["The valence top is in the minority spin, and the conduction bottom in the other.", "The remaining notes are on the crystal's structure and ground state.", "The magnetic order is undecided, since the lowest states are too close to rank with confidence."]}, "run_times": {"this_property": ["HSE06 single point (8 atoms, 4×4×4 k-mesh, spin-polarised): 22 s on 16 vCPUs (AMD EPYC)."]}}